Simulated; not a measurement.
{"formula": "Sr5Sn2P6", "space_group": "Pbam", "property": "Seebeck coefficient against doping and temperature", "of": {"carriers": "holes"}, "method": {"name": "Boltzmann equation at a constant relaxation time, on r²SCAN's bands with spin–orbit coupling and without rVV10", "program": "The DFT code and BoltzTraP2 26.3.1", "known_error": "In our tests on 18 doped crystals with gaps under 1 eV in r²SCAN, it missed 76 measured coefficients by 24 μV/K in the median, and nine in ten by under 100. Our checks add no k-points between the lines that a note describes, so a value can occasionally be off by several times what they show, above all where many bands cross near an edge, as in a supercell."}, "notes": ["Each mass is that of one parabolic band with as many holes and the same conductivity or Seebeck coefficient. Those are of the holes alone, and count the undoped crystal's own among them.", "While one sign of carrier conducts, the coefficient depends on how the relaxation time changes with energy, and not on its length. The second set of values has scattering in proportion to the density of states, which in doped crystals missed measurements by more, nearly always falling short, and sometimes had the wrong sign.", "The highest power factor is sought among the dopings of 10¹⁷ to 10²¹ per cm³ that give the coefficient the carriers' own sign, and leave the Fermi level within 0.5 eV of the gap.", "Doping only moves the Fermi level in the static crystal's bands, which is crude at 10²¹ per cm³. Phonon drag and polarons are left out, and whether the crystal can be so doped or so heated isn't calculated."], "caution": "Some of these results are doubtful; see the notes after them.", "values": {"net_doping_per_cm3": [1e+18, 1e+19, 1e+20, 1e+21], "seebeck_coefficient_microvolt_per_K": {"300 K": [567, 369, 173, 24], "600 K": [608, 427, 229, 58], "900 K": [0, 423, 270, 92]}, "seebeck_coefficient_with_scattering_by_density_of_states_microvolt_per_K": {"300 K": [551, 354, 160, -4], "600 K": [423, 403, 206, 10], "900 K": [-344, 169, 233, 38]}, "seebeck_coefficient_by_axis_microvolt_per_K": {"a": {"300 K": [590, 392, 204, 56], "600 K": [627, 486, 290, 107], "900 K": [-109, 449, 331, 140]}, "b": {"300 K": [566, 369, 181, 60], "600 K": [626, 465, 272, 105], "900 K": [-50, 453, 318, 131]}, "c": {"300 K": [567, 368, 171, 12], "600 K": [605, 420, 221, 41], "900 K": [21, 416, 258, 77]}}, "conductivity_over_relaxation_time_1e18_per_ohm_m_s": {"300 K": [0.048, 0.48, 4.7, 28], "600 K": [0.042, 0.41, 4.0, 26], "900 K": [0.13, 0.35, 3.2, 22]}, "conductivity_over_relaxation_time_by_axis_1e18_per_ohm_m_s": {"a": {"300 K": [0.0047, 0.047, 0.47, 7.7], "600 K": [0.0058, 0.056, 0.58, 7.2], "900 K": [0.036, 0.066, 0.61, 6.4]}, "b": {"300 K": [0.012, 0.12, 1.1, 13], "600 K": [0.012, 0.12, 1.2, 13], "900 K": [0.057, 0.12, 1.2, 11]}, "c": {"300 K": [0.13, 1.3, 12, 64], "600 K": [0.11, 1.1, 10, 58], "900 K": [0.31, 0.86, 7.8, 49]}}, "undoped_seebeck_coefficient_microvolt_per_K": {"600 K": -201, "900 K": -170}, "undoped_seebeck_coefficient_with_scattering_by_density_of_states_microvolt_per_K": {"600 K": -535, "900 K": -358}, "undoped_seebeck_coefficient_by_axis_microvolt_per_K": {"a": {"600 K": -444, "900 K": -235}, "b": {"600 K": -379, "900 K": -196}, "c": {"600 K": -120, "900 K": -156}}, "undoped_conductivity_over_relaxation_time_1e18_per_ohm_m_s": {"600 K": 0.0097, "900 K": 0.15}, "undoped_conductivity_over_relaxation_time_by_axis_1e18_per_ohm_m_s": {"a": {"600 K": 0.0034, "900 K": 0.043}, "b": {"600 K": 0.0049, "900 K": 0.066}, "c": {"600 K": 0.021, "900 K": 0.33}}, "undoped_carriers_of_each_sign_per_cm3": {"600 K": 7.2e+16, "900 K": 1.3e+18}, "fermi_level_below_the_valence_band_top_eV": {"300 K": [-0.11, -0.05, 0.02, 0.2], "600 K": [-0.27, -0.15, -0.03, 0.18], "900 K": [-0.41, -0.28, -0.09, 0.15]}, "conductivity_mass_in_electron_masses": {"300 K": [0.58, 0.58, 0.6, 0.99], "600 K": [0.68, 0.69, 0.71, 1.1], "900 K": [0.85, 0.85, 0.88, 1.3]}, "seebeck_mass_in_electron_masses": {"300 K": [1.8, 1.8, 1.6, 0.78], "600 K": [1.4, 1.4, 1.3, 0.97], "900 K": [null, 1.3, 1.2, 1.1]}, "highest_power_factor_over_relaxation_time_1e10_W_per_m_K2_s": {"300 K": 14, "600 K": 22, "900 K": 28}, "doping_at_that_power_factor_per_cm3": {"300 K": 1e+20, "600 K": 2e+20, "900 K": 3e+20}, "seebeck_coefficient_at_that_power_factor_microvolt_per_K": {"300 K": 173, "600 K": 180, "900 K": 184}, "gap_of_these_bands_eV": 0.67}, "structure": {"cell": {"a": 12.171, "b": 13.851, "c": 4.128}, "sites": [["Sr", "2a", 0, 0, 0], ["Sr", "4g", 0.119, 0.2399, 0], ["Sr", "4g", 0.1266, 0.5698, 0], ["Sn", "4h", 0.2158, 0.8963, 0.5], ["P", "4g", 0.1349, 0.8069, 0], ["P", "4h", 0.0789, 0.3953, 0.5], ["P", "4h", 0.1711, 0.0748, 0.5]], "relaxed_in": "r²SCAN+rVV10", "starting_structure": "a calculated one from the Materials Project"}, "ground_state": {"method": "r²SCAN+rVV10", "program": "dft", "energy_above_hull_meV_per_atom": 0, "magnetic_order": "none"}, "notes_on_the_results": {"notes": ["The undoped crystal's own electrons and holes change the coefficient by 10 μV/K or more up to 10¹⁸ per cm³ at 600 K and up to 10¹⁹ at 900 K, and the second set's often at heavier doping and lower temperature too. Those values hang on the gap, and on giving electrons and holes the same relaxation time. r²SCAN usually makes a gap too narrow. HSE06 gives these bands a gap of 1.02 eV.", "The bands have a gap of 0.67 eV, against a gap of 0.67 eV without spin–orbit coupling.", "The sums count the calculated bands' states within 1.2 eV of the band edges, with BoltzTraP2's limit on the Fermi function's argument (fd._FD_XMAX) set to 60. For the second set, our script finds the mean squared velocity at each energy in bins of 0.005 meV, on up to eight randomly shifted k-meshes.", "BoltzTraP2 interpolated the bands from 266 k-points that symmetry leaves distinct, and misses further points near the edges by about 2 meV. The crystal's lattice planes lie up to 13.9 Å apart, so each k-point near a band edge was put on a line of 12 across the zone, at right angles to those planes. As a check, the sums were repeated with lines of half as many, and with a Fourier series that is smoother from one line to the next, each time with other random shifts. That changes the given tables of Seebeck coefficients and conductivities by 5% or less, with a coefficient's size taken as at least 86 μV/K and at most 500. A Seebeck mass is also null where the coefficient is under 10 μV/K in size.", "The undoped values hang on the gap, and the coefficient above all on the assumption that electrons and holes have the same relaxation time. At 600 K they hold only for a perfect crystal, since a real one's defects can outnumber so few carriers. At 300 K so few carriers cross the gap that they aren't given.", "The values without an axis are for grains of all orientations side by side. It can conduct under 5% as well along a as it does at best, so the coefficient there is of little use, and a few carriers of the other sign can set it.", "The remaining notes are on the crystal's structure and ground state.", "At its size, the gap in r²SCAN+rVV10 is typically 20 to 40% too narrow, by our tests, and can be under half the real one."]}, "run_times": {"this_property": ["r²SCAN single point (26 atoms, 12 k-points): 13 s on 4 vCPUs (AMD EPYC).", "r²SCAN single point (26 atoms, 81 k-points): 13 s on 16 vCPUs (AMD EPYC).", "r²SCAN single point with band energies, 3 runs (26 atoms, 40 k-points): from 12 s (bands at 15 k-points) to 29 s (bands at 71 k-points) on 16 vCPUs (AMD EPYC), summing to 55 s.", "r²SCAN+SOC single point with band energies, 3 runs (26 atoms, 32 k-points): from 49 s (bands at 20 k-points) to 2.5 min (bands at 96 k-points) on 16 vCPUs (AMD EPYC), summing to 4.8 min.", "r²SCAN+SOC single point with band energies (26 atoms, 32 k-points, bands at 114 k-points): 9.2 min on 16 vCPUs (Intel Xeon).", "BoltzTraP2, band interpolation and Boltzmann transport, 3 runs (26 atoms, 21 bands): from 12 s (266 irreducible k-points) to 13 s (218 irreducible k-points) on 4 vCPUs (AMD EPYC), summing to 37 s.", "Together these used 4.1 vCPU-hours."]}}